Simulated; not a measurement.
{"formula": "SrSe", "space_group": "Fm-3m", "property": "the gap and the moments in a hybrid functional", "method": {"name": "a hybrid functional, starting from the crystal as relaxed in r²SCAN+rVV10", "program": "dft", "settings": {"hybrid": "PBE0"}, "run_in": "PBE0", "as_run": ["The DFT code calculated the crystal as relaxed in r²SCAN+rVV10, with no atom moved, in PBE0, which has 25% exact exchange at every range, with the rest of exchange and correlation from PBE."], "in_general": "Bands and any moments are made self-consistent in the hybrid from the ground state's magnetic order, with atoms held and without spin–orbit coupling. The less a crystal screens, the more exact exchange it needs. In our tests against 125 nonmagnetic solids' measured gaps, HSE06 was mostly nearer where PBE0 gave under 5 eV, which averaged 0.5 too wide. PBE0 was nearer above. Beyond 6.5 eV both fell short. The DFT code gives the levels and the moments, and our own scripts find the band edges among them."}, "notes": ["The DFT code calculated the crystal as relaxed in r²SCAN+rVV10, with no atom moved, in PBE0, which has 25% exact exchange at every range, with the rest of exchange and correlation from PBE."], "values": {"band_gap_by_PBE0_in_eV": 3.74}, "structure": {"cell": {"a": 6.242}, "sites": [["Sr", "4a", 0, 0, 0], ["Se", "4b", 0.5, 0.5, 0.5]], "relaxed_in": "r²SCAN+rVV10", "starting_structure": "a measured one from the Crystallography Open Database"}, "notes_on_the_results": {"notes": ["Band gap (PBE0): 3.74 eV, indirect, from Γ to X. The least direct gap is 4.40 eV, at X. r²SCAN+rVV10's own gap is 2.59 eV, and its least direct gap is 3.18 eV."]}, "run_times": {"this_calculation": ["PBE0 single point with band energies (2 atoms, 5×5×5 k-mesh, bands at 1 k-point): 3 s on 16 vCPUs (Intel Xeon)."]}}